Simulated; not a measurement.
{"formula": "La4Co2In5", "space_group": "P2/m", "property": "plasma frequency and Fermi velocity", "method": {"name": "r²SCAN", "program": "The DFT code and BoltzTraP2 26.3.1", "known_error": "In our tests on 28 metals, its plasma frequencies missed the measured ones by 13% in the median and were mostly too high, most of all in the magnets Fe and FeSn, at 1.7 and 2.6 times the measured."}, "notes": ["BoltzTraP2 interpolated the bands from 1418 irreducible k-points. The sums over the Fermi surface are at 300 K, without spin–orbit coupling. The plasma frequency is Drude's, unscreened. All electrons are taken to have one mean free path λ, which isn't calculated. Correlations that make electrons heavier are left out.", "These are the figures of the magnetic order that is given, and can change much with that order.", "The remaining notes are on the crystal's structure and ground state.", "r²SCAN puts the magnetic metals Cr, Fe and Co too low in energy beside many of their compounds, so one that has been made can seem unstable, most of all where that element is among its competing phases.", "r²SCAN can give a metal moments that are too large, or that the real one lacks, and can choose the wrong order."], "caution": "The crystal's structure or ground state is in some doubt; see the notes after the results.", "values": {"plasma_frequency_eV": 2.91, "rms_fermi_velocity_1e5_m_per_s": 3.67, "resistivity_times_mean_free_path_1e-16_ohm_m2": 23.8, "lowest_plasma_frequency_eV": 2.43, "highest_plasma_frequency_eV": 3.61, "resistivity_times_mean_free_path_along_best_axis_1e-16_ohm_m2": 17.2, "resistivity_times_mean_free_path_along_worst_axis_1e-16_ohm_m2": 30.0, "spin_polarisation_of_current_percent": 19}, "structure": {"cell": {"a": 7.983, "b": 3.723, "c": 9.977, "beta": 95.87}, "sites": [["La", "2m", 0.2624, 0, 0.5544], ["La", "2m", 0.3394, 0, 0.1506], ["Co", "2n", 0.4439, 0.5, 0.3834], ["In", "1b", 0, 0.5, 0], ["In", "2n", 0.0535, 0.5, 0.3045], ["In", "2n", 0.3083, 0.5, 0.8463]], "relaxed_in": "r²SCAN", "starting_structure": "a calculated one from the Alexandria database"}, "ground_state": {"method": "r²SCAN", "program": "dft", "energy_above_hull_meV_per_atom": 167, "magnetic_order": "ferromagnetic", "kind_of_order_is_decided_in_this_method": false}, "notes_on_the_results": {"notes": ["The plasma frequency is 3.61 eV along b, 2.54 at 2° from c and 2.43 at 2° from the normal to the bc plane, with a root mean square of 2.91.", "The resistivity times λ is 17.2 × 10⁻¹⁶ Ω m² along b, 28.9 at 14° from a and 30.0 at 14° from the normal to the ab plane, with a harmonic mean of 23.8.", "The mean plasma frequency is 2.25 eV for the majority spin and 1.85 eV for the minority spin, which add in squares. In these sums the two spins have 0.25 and 0.40 states per eV and atom, with root-mean-square velocities of 4.60 and 2.97 × 10⁵ m/s. With one relaxation time, the current's spin polarisation is 19%, in favour of the majority spin.", "The remaining notes are on the crystal's structure and ground state.", "The magnetic order is undecided, since the lowest states are too close to rank with confidence."]}, "run_times": {"this_property": ["r²SCAN single point with band energies, 8 runs (11 atoms, 320 k-points, spin-polarised): from 30 s (bands at 80 k-points) to 1.9 min (bands at 320 k-points) on 16 vCPUs, summing to 8.9 min.", "BoltzTraP2, band interpolation and Boltzmann transport, 4 runs (11 atoms, 17 bands): from 4 s (80 irreducible k-points) to 12 s (1,418 irreducible k-points) on 4 vCPUs (Intel Xeon), summing to 25 s.", "Together these used 2.4 vCPU-hours."]}}